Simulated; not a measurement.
{"material": "amorphous SiO₂/largely crystalline HfO₂ with an oxide layer of 75% Ba and 25% Lu", "family": "dipole layers between amorphous silica and largely crystalline hafnia", "design": {"dopant": "Ba", "codopant": "Lu", "share": 25}, "added_cations_1e14_per_cm2": {"Ba": 5.44, "Lu": 1.81}, "method": "Learned potentials made this structure. NEP89 quenched the two films, and PET-MAD relaxed them, and then, with every mass set to 25 u, melted the middle of the stack at 5000 K, held it at 3200 K for 4.5 ps, cooled it to 1400 K in 9 ps and then to 100 K, and relaxed it. r²SCAN at 500 eV (PAW, Γ point, dipole correction) then relaxed it for up to 12 steps, towards 0.12 eV/Å. Atoms tagged 0 stayed where the potentials put them, and those tagged 2 moved as one body. The undoped stacks' and crystalline oxides' values were calculated beforehand in the DFT code, with the same PAW files. A threshold shift is the vacuum step of a blank, which is the same stack with a layer of HfO₂, less this stack's.", "check_against_measurements": "This method missed its check: for six elements, differences between mean shifts were 0.32 V off, where 0.25 was allowed and predicting no change gives 0.44. That supports a large change's direction, and not its size. The other quantities are unchecked. No measured shift was compared for Ba. No measured shift was compared for Lu.", "limits": "There is no silicon channel, gate metal or fixed charge, and the layer was put at the interface by hand. The potentials have no explicit long-range electrostatics. PET-MAD's energies favour large dipoles more than r²SCAN's do, so it probably exaggerates differences between layers. The slab's free faces can set its gap. The melt's height is fixed by an assumed volume for each oxide, which the added thickness mostly repeats.", "note": "This is one small glass. Its step scatters from glass to glass by 0.6 to 1.2 V, depending on the layer, so only the mean of many is a prediction. A state's shares are as the DFT code divides it among the atoms, and another division would give other shares.", "zero_of_the_shifts": "The blank only adds HfO₂ to HfO₂, which should shift nothing, yet its vacuum step lies 0.26 ± 0.05 V from that of the stack with no layer, for an unknown cause. So the zero of these shifts is unsure by about that much, and those from the blank were mostly more negative than the measured ones.", "threshold_shift_of_all_cells_V": {"mean": -1.091, "standard_error": 0.083, "cells": 128, "mean_from_the_stack_with_no_layer": -0.827}, "r2SCAN": {"vacuum_step_hafnia_less_silica_eV": -0.047, "slab_gap_eV": 3.973, "highest_filled_state_shares": {"O": 0.95, "Si": 0.0, "Hf": 0.04, "Ba": 0.01, "Lu": 0.0}, "lowest_empty_state_shares": {"O": 0.66, "Si": 0.3, "Hf": 0.01, "Ba": 0.03, "Lu": 0.0}, "threshold_shift_V": -1.775, "largest_force_left_eV_per_angstrom": 0.109, "dopants": {"Ba": {"effective_coordination_number": 5.35, "oxygen_bond_angstrom": 2.733, "share_of_its_oxygens_on_Si": 0.5, "share_of_its_oxygens_on_Hf": 0.61}, "Lu": {"effective_coordination_number": 5.14, "oxygen_bond_angstrom": 2.159, "share_of_its_oxygens_on_Si": 0.45, "share_of_its_oxygens_on_Hf": 0.73}}, "Si_O_Si_bridges": 40, "oxygens_on_one_Si": 16, "O_O_bonds": 0}, "structure_from_the_learned_potentials": {"cell_angstrom": [10.5, 10.5, 29.0], "elements": "O O Si O O O O O O Si Si Si Si O O Si O Si O O O Si Si O O Si O O Si O O O O Si O Si Si O O Si O O O O O O O O Si O O O Si O O O O Si Si Si Si O Si Si O O O O O Si O O Hf O O Hf O Hf Hf O O O Hf Hf O O Hf O Hf O Hf O O O Hf O Hf O O O O O Hf O O O O O O O O O O O O O O O O Hf O O Hf Hf O O O Hf O O Hf Hf O O O Hf O O Hf Hf O Hf Hf Hf O Ba O Ba Lu Ba O O Ba Ba O O O O Ba Lu O", "tags": "11001001010010001110111011101010100111100110100101100101011000010011101021212121212121112222221211111221222211121111211111121122221122221221212211111111111111111", "positions_angstrom": [[10.48, 2.886, 12.36], [4.305, 8.654, 9.659], [0.344, 5.976, 6.004], [9.718, 9.804, 5.192], [3.996, 7.394, 14.046], [4.152, 6.838, 7.691], [7.251, 0.693, 5.077], [9.337, 3.914, 10.261], [0.529, 8.757, 7.311], [9.45, 9.486, 13.308], [0.458, 9.596, 8.683], [3.5, 6.407, 6.264], [3.006, 5.539, 10.953], [6.832, 5.11, 6.554], [0.654, 3.058, 7.736], [5.507, 4.121, 6.422], [7.175, 10.29, 9.552], [8.588, 10.354, 10.36], [7.806, 5.427, 9.002], [6.113, 8.684, 7.696], [2.999, 2.159, 8.433], [4.159, 3.115, 9.124], [7.886, 4.688, 10.533], [4.323, 5.068, 5.807], [2.41, 9.654, 15.524], [2.576, 0.049, 16.852], [1.82, 5.352, 11.981], [5.189, 3.599, 7.93], [1.408, 2.013, 8.659], [5.562, 2.706, 5.55], [6.75, 3.637, 11.038], [8.28, 10.356, 7.28], [6.472, 1.144, 12.078], [6.818, 10.139, 7.963], [4.544, 0.043, 5.16], [4.396, 7.605, 12.515], [1.157, 2.675, 16.541], [5.832, 8.32, 12.359], [8.488, 9.713, 11.861], [5.759, 1.071, 5.714], [3.595, 9.379, 7.311], [2.43, 6.814, 9.992], [5.013, 10.095, 14.403], [9.48, 6.137, 6.934], [10.141, 2.038, 16.474], [8.721, 3.647, 7.284], [3.735, 7.748, 5.302], [9.619, 9.317, 9.565], [0.486, 8.895, 5.677], [1.095, 2.362, 10.193], [8.106, 5.806, 11.645], [1.92, 6.02, 6.482], [4.563, 8.34, 8.115], [9.216, 1.318, 10.479], [1.916, 9.595, 5.232], [3.475, 4.395, 9.89], [0.292, 7.362, 5.108], [2.861, 8.337, 10.308], [5.671, 2.528, 11.663], [8.717, 0.44, 5.808], [3.476, 9.358, 5.682], [0.119, 4.393, 5.525], [10.071, 3.192, 6.519], [10.126, 2.631, 10.859], [9.642, 1.796, 5.807], [0.574, 0.648, 8.307], [1.646, 9.24, 9.755], [4.342, 6.226, 11.652], [4.825, 2.188, 10.269], [8.234, 5.179, 7.421], [10.346, 0.278, 13.63], [5.866, 0.78, 7.31], [6.544, 5.849, 22.397], [6.815, 4.843, 16.615], [4.795, 6.963, 22.106], [6.462, 6.408, 17.967], [6.542, 4.476, 23.869], [6.514, 10.001, 13.161], [1.296, 3.186, 23.497], [8.526, 3.642, 14.742], [3.046, 4.477, 23.868], [4.549, 2.495, 18.391], [8.295, 8.436, 23.492], [1.372, 1.762, 19.628], [1.298, 9.691, 21.91], [9.905, 6.677, 15.998], [8.394, 3.999, 19.873], [10.162, 8.063, 13.154], [3.044, 5.849, 22.394], [3.044, 9.726, 23.869], [10.045, 0.603, 22.393], [10.045, 4.479, 23.869], [3.045, 2.036, 23.923], [6.545, 7.286, 23.922], [1.21, 9.332, 19.865], [1.296, 4.44, 21.913], [8.215, 3.373, 16.668], [9.991, 5.658, 20.27], [6.43, 0.032, 19.576], [4.709, 2.858, 12.901], [6.801, 5.488, 19.862], [8.293, 4.441, 21.914], [8.295, 3.185, 23.496], [3.133, 7.211, 16.552], [10.045, 2.038, 23.921], [3.044, 7.285, 23.919], [4.795, 1.714, 22.106], [10.045, 7.288, 23.92], [4.552, 5.143, 18.139], [8.271, 2.372, 18.596], [8.077, 7.505, 18.09], [8.293, 9.69, 21.909], [2.798, 8.229, 19.686], [10.478, 8.346, 18.774], [9.036, 4.72, 18.047], [10.396, 0.422, 20.209], [8.294, 6.965, 22.105], [6.029, 7.552, 16.167], [2.73, 3.114, 20.23], [6.332, 1.728, 18.614], [3.071, 5.586, 20.272], [6.746, 1.967, 16.606], [4.401, 8.538, 15.739], [6.544, 0.6, 22.396], [6.413, 3.021, 20.162], [2.825, 0.372, 20.283], [10.044, 9.729, 23.862], [1.296, 8.436, 23.493], [4.794, 9.687, 21.912], [1.296, 1.717, 22.106], [9.867, 6.595, 17.908], [1.208, 4.633, 19.793], [4.796, 4.438, 21.911], [6.546, 2.036, 23.922], [6.545, 9.727, 23.868], [4.795, 8.433, 23.495], [1.349, 5.922, 18.237], [8.294, 1.716, 22.105], [3.044, 0.6, 22.397], [4.567, 3.963, 19.808], [1.294, 6.966, 22.104], [3.27, 6.701, 18.442], [10.044, 5.851, 22.397], [4.796, 3.185, 23.495], [5.099, 7.671, 18.755], [2.724, 0.695, 13.361], [2.426, 1.596, 16.241], [7.841, 6.388, 14.369], [4.566, 9.522, 19.626], [1.477, 6.4, 14.579], [1.484, 0.124, 18.101], [3.15, 8.599, 11.895], [4.704, 3.419, 15.823], [8.783, 10.043, 17.989], [8.108, 9.467, 14.282], [1.249, 3.578, 15.207], [4.04, 10.052, 17.419], [10.382, 3.087, 20.108], [10.272, 6.751, 10.898], [10.054, 2.382, 14.241], [1.455, 3.185, 18.039]]}, "structure_after_r2SCAN": {"cell_angstrom": [10.5, 10.5, 29.0], "elements": "O O Si O O O O O O Si Si Si Si O O Si O Si O O O Si Si O O Si O O Si O O O O Si O Si Si O O Si O O O O O O O O Si O O O Si O O O O Si Si Si Si O Si Si O O O O O Si O O Hf O O Hf O Hf Hf O O O Hf Hf O O Hf O Hf O Hf O O O Hf O Hf O O O O O Hf O O O O O O O O O O O O O O O O Hf O O Hf Hf O O O Hf O O Hf Hf O O O Hf O O Hf Hf O Hf Hf Hf O Ba O Ba Lu Ba O O Ba Ba O O O O Ba Lu O", "tags": "11001001010010001110111011101010100111100110100101100101011000010011101021212121212121112222221211111221222211121111211111121122221122221221212211111111111111111", "positions_angstrom": [[10.402, 3.035, 12.311], [4.284, 8.64, 9.654], [0.344, 5.976, 6.004], [9.718, 9.804, 5.192], [3.935, 7.127, 13.926], [4.152, 6.838, 7.691], [7.251, 0.693, 5.077], [9.297, 3.807, 10.104], [0.529, 8.757, 7.311], [9.377, 9.33, 13.213], [0.458, 9.596, 8.683], [3.5, 6.407, 6.264], [2.959, 5.494, 10.83], [6.832, 5.11, 6.554], [0.654, 3.058, 7.736], [5.507, 4.121, 6.422], [7.166, 10.304, 9.542], [8.568, 10.298, 10.368], [7.785, 5.413, 8.984], [6.113, 8.684, 7.696], [2.993, 2.111, 8.382], [4.14, 3.071, 9.088], [7.864, 4.568, 10.468], [4.323, 5.068, 5.807], [2.202, 9.187, 15.378], [2.344, -0.399, 16.696], [1.783, 5.302, 11.863], [5.189, 3.599, 7.93], [1.409, 2.003, 8.655], [5.562, 2.706, 5.55], [6.773, 3.473, 10.959], [8.28, 10.356, 7.28], [6.324, 1.0, 12.089], [6.818, 10.139, 7.963], [4.544, 0.043, 5.16], [4.37, 7.463, 12.438], [0.957, 2.244, 16.381], [5.799, 8.201, 12.319], [8.392, 9.559, 11.806], [5.759, 1.071, 5.714], [3.595, 9.379, 7.311], [2.378, 6.788, 9.89], [4.902, 9.804, 14.402], [9.48, 6.137, 6.934], [9.932, 1.657, 16.243], [8.721, 3.647, 7.284], [3.735, 7.748, 5.302], [9.609, 9.299, 9.538], [0.486, 8.895, 5.677], [1.083, 2.332, 10.189], [8.088, 5.649, 11.609], [1.92, 6.02, 6.482], [4.563, 8.34, 8.115], [9.227, 1.239, 10.575], [1.916, 9.595, 5.232], [3.394, 4.352, 9.764], [0.292, 7.362, 5.108], [2.832, 8.287, 10.271], [5.641, 2.442, 11.64], [8.717, 0.44, 5.808], [3.476, 9.358, 5.682], [0.119, 4.393, 5.525], [10.071, 3.192, 6.519], [10.105, 2.607, 10.834], [9.642, 1.796, 5.807], [0.574, 0.648, 8.307], [1.646, 9.243, 9.746], [4.325, 6.155, 11.474], [4.773, 2.148, 10.245], [8.234, 5.179, 7.421], [10.357, 0.107, 13.355], [5.866, 0.78, 7.31], [6.289, 5.308, 22.204], [6.573, 4.421, 16.422], [4.54, 6.422, 21.913], [6.258, 5.917, 17.857], [6.288, 3.935, 23.676], [6.426, 9.868, 13.201], [1.042, 2.645, 23.304], [8.261, 3.233, 14.548], [2.791, 3.936, 23.675], [4.266, 2.017, 18.186], [8.04, 7.895, 23.3], [1.114, 1.254, 19.478], [1.043, 9.15, 21.717], [9.675, 6.208, 15.828], [8.151, 3.455, 19.68], [10.073, 7.903, 13.086], [2.789, 5.308, 22.201], [2.79, 9.185, 23.676], [9.79, 0.062, 22.2], [9.79, 3.938, 23.677], [2.79, 1.495, 23.73], [6.29, 6.744, 23.729], [0.982, 8.819, 19.673], [1.042, 3.899, 21.72], [7.932, 2.913, 16.465], [9.755, 5.148, 20.065], [6.174, -0.443, 19.374], [4.738, 2.901, 12.871], [6.545, 5.0, 19.722], [8.038, 3.9, 21.721], [8.04, 2.644, 23.303], [3.007, 6.756, 16.374], [9.79, 1.496, 23.728], [2.789, 6.744, 23.726], [4.54, 1.173, 21.913], [9.79, 6.747, 23.728], [4.334, 4.663, 17.974], [8.005, 1.852, 18.362], [7.874, 7.0, 18.004], [8.039, 9.149, 21.716], [2.565, 7.706, 19.51], [10.293, 7.856, 18.52], [8.75, 4.233, 17.869], [10.142, -0.117, 20.021], [8.04, 6.424, 21.912], [5.936, 7.185, 16.027], [2.479, 2.586, 20.076], [6.047, 1.238, 18.373], [2.821, 5.064, 20.076], [6.445, 1.546, 16.365], [4.297, 8.143, 15.689], [6.29, 0.059, 22.203], [6.158, 2.515, 19.927], [2.574, -0.159, 20.093], [9.789, 9.188, 23.669], [1.041, 7.895, 23.3], [4.54, 9.146, 21.719], [1.042, 1.176, 21.913], [9.645, 6.092, 17.74], [0.963, 4.13, 19.605], [4.541, 3.897, 21.718], [6.291, 1.494, 23.729], [6.291, 9.186, 23.675], [4.541, 7.892, 23.302], [1.13, 5.406, 18.027], [8.04, 1.175, 21.912], [2.79, 0.059, 22.204], [4.302, 3.443, 19.621], [1.04, 6.424, 21.911], [3.037, 6.2, 18.264], [9.789, 5.31, 22.204], [4.541, 2.644, 23.302], [4.864, 7.211, 18.521], [2.58, 0.309, 13.346], [2.197, 1.139, 16.065], [7.628, 5.957, 14.268], [4.327, 9.015, 19.478], [1.321, 6.124, 14.473], [1.236, -0.348, 17.915], [3.116, 8.483, 11.864], [4.432, 3.121, 15.63], [8.53, 9.535, 17.842], [8.097, 9.436, 14.256], [1.129, 3.214, 15.099], [3.812, 9.636, 17.286], [10.109, 2.576, 19.921], [10.211, 6.658, 10.847], [9.91, 2.148, 14.052], [1.216, 2.69, 17.9]]}, "run_times": ["melt and quench of 2 cells with the learned potential PET-MAD, 64 runs (161 atoms): 1,954 to 5,116 s each on 4 vCPUs (AMD EPYC, Intel Xeon).", "r²SCAN relaxation, 128 runs (161 atoms): 110 to 1,022 s each on 16 vCPUs (AMD EPYC, Intel Xeon).", "HSE06 single point, 4 runs (161 atoms): 421 to 685 s each on 16 vCPUs (AMD EPYC, Intel Xeon)."]}